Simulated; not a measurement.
{"material": "amorphous SiO₂/largely crystalline HfO₂ with an oxide layer of 75% Lu and 25% Sc", "family": "dipole layers between amorphous silica and largely crystalline hafnia", "design": {"dopant": "Sc", "codopant": "Lu", "share": 75}, "added_cations_1e14_per_cm2": {"Lu": 5.44, "Sc": 1.81}, "method": "Learned potentials made this structure. NEP89 quenched the two films, and PET-MAD relaxed them, and then, with every mass set to 25 u, melted the middle of the stack at 5000 K, held it at 3200 K for 4.5 ps, cooled it to 1400 K in 9 ps and then to 100 K, and relaxed it. r²SCAN at 500 eV (PAW, Γ point, dipole correction) then relaxed it for up to 12 steps, towards 0.12 eV/Å. Atoms tagged 0 stayed where the potentials put them, and those tagged 2 moved as one body. The undoped stacks' and crystalline oxides' values were calculated beforehand in the DFT code, with the same PAW files. A threshold shift is the vacuum step of a blank, which is the same stack with a layer of HfO₂, less this stack's.", "check_against_measurements": "This method missed its check: for six elements, differences between mean shifts were 0.32 V off, where 0.25 was allowed and predicting no change gives 0.44. That supports a large change's direction, and not its size. The other quantities are unchecked. No measured shift was compared for Lu. Measured with Sc alone, in other stacks: −0.05 V for a whole film of its oxide, with fixed charge taken out (Adachi et al., ECS Transactions 11(4), 157, 2007).", "limits": "There is no silicon channel, gate metal or fixed charge, and the layer was put at the interface by hand. The potentials have no explicit long-range electrostatics. PET-MAD's energies favour large dipoles more than r²SCAN's do, so it probably exaggerates differences between layers. The slab's free faces can set its gap. The melt's height is fixed by an assumed volume for each oxide, which the added thickness mostly repeats.", "note": "This is one small glass. Its step scatters from glass to glass by 0.6 to 1.2 V, depending on the layer, so only the mean of many is a prediction. A state's shares are as the DFT code divides it among the atoms, and another division would give other shares.", "zero_of_the_shifts": "The blank only adds HfO₂ to HfO₂, which should shift nothing, yet its vacuum step lies 0.26 ± 0.05 V from that of the stack with no layer, for an unknown cause. So the zero of these shifts is unsure by about that much, and those from the blank were mostly more negative than the measured ones. This layer's mean shift is negative from the blank and positive from the stack with no layer, so the calculation doesn't show which way it moves a threshold.", "threshold_shift_of_all_cells_V": {"mean": -0.256, "standard_error": 0.078, "cells": 124, "mean_from_the_stack_with_no_layer": 0.012}, "r2SCAN": {"vacuum_step_hafnia_less_silica_eV": -1.548, "slab_gap_eV": 4.254, "highest_filled_state_shares": {"O": 0.95, "Si": 0.0, "Hf": 0.05, "Lu": 0.0, "Sc": 0.0}, "lowest_empty_state_shares": {"O": 0.49, "Si": 0.01, "Hf": 0.38, "Lu": 0.07, "Sc": 0.05}, "threshold_shift_V": -0.277, "largest_force_left_eV_per_angstrom": 0.069, "dopants": {"Lu": {"effective_coordination_number": 5.49, "oxygen_bond_angstrom": 2.223, "share_of_its_oxygens_on_Si": 0.19, "share_of_its_oxygens_on_Hf": 0.81}, "Sc": {"effective_coordination_number": 4.75, "oxygen_bond_angstrom": 2.059, "share_of_its_oxygens_on_Si": 0.25, "share_of_its_oxygens_on_Hf": 0.62}}, "Si_O_Si_bridges": 44, "oxygens_on_one_Si": 8, "O_O_bonds": 0}, "structure_from_the_learned_potentials": {"cell_angstrom": [10.5, 10.5, 29.0], "elements": "O Si O O O O O O Si Si O O O Si O O O Si O O Si O O O Si Si O Si Si Si Si O O O O O O Si Si O Si O Si O O O O O Si Si O O O Si O O O Si O O Si O Si O O Si Si O O O O O Hf O O O Hf O O O O O O O O O Hf O Hf O O O O O O O Hf O O O O O Hf O Hf O O O Hf O Hf Hf Hf O O O Hf O Hf Hf O O O Hf Hf O Hf O Hf O O Hf O O O Hf O Hf Hf Hf O Hf O O O Lu O Sc O Lu Sc O Lu O O O Lu O O O Lu O O Lu", "tags": "11000011000111110101000110110001100010001001010111000100100101010110100021211122221122221212212211122111121222221212111121122122212211111212211111111111111111111111", "positions_angstrom": [[8.899, 4.163, 12.331], [0.855, 1.1, 9.392], [7.84, 9.416, 5.742], [8.157, 5.403, 7.531], [1.144, 0.239, 5.988], [3.814, 4.537, 5.729], [5.847, 8.779, 10.43], [6.688, 0.837, 9.804], [5.002, 1.686, 6.264], [2.759, 5.348, 6.691], [5.724, 2.92, 5.518], [3.721, 9.43, 11.839], [4.196, 0.094, 9.578], [6.497, 9.03, 14.445], [5.234, 9.834, 15.123], [4.758, 7.121, 12.492], [7.448, 3.324, 9.039], [9.176, 5.455, 11.412], [1.737, 1.59, 8.11], [0.015, 6.39, 11.808], [8.158, 5.497, 5.903], [0.932, 2.723, 5.79], [3.029, 6.828, 6.11], [9.282, 5.006, 9.871], [9.581, 7.777, 11.649], [9.995, 9.21, 8.794], [9.814, 8.573, 10.267], [2.109, 2.761, 11.595], [6.322, 9.556, 6.308], [4.019, 7.942, 6.726], [8.679, 4.283, 8.581], [5.088, 5.503, 10.131], [8.217, 6.813, 11.594], [1.177, 5.092, 6.59], [6.14, 9.698, 7.925], [0.122, 8.522, 5.745], [0.013, 10.323, 15.01], [4.744, 5.787, 8.588], [5.435, 4.437, 5.972], [9.903, 0.354, 8.843], [4.752, 4.231, 11.135], [5.652, 0.36, 5.647], [0.051, 3.935, 6.368], [3.122, 4.022, 11.3], [9.838, 3.474, 7.763], [5.26, 2.928, 10.315], [8.956, 8.503, 7.781], [3.098, 1.464, 11.708], [9.588, 9.116, 14.465], [6.219, 2.278, 9.193], [4.578, 7.365, 8.162], [5.369, 8.294, 5.894], [9.338, 4.465, 5.414], [5.115, 8.537, 11.886], [8.583, 6.984, 5.503], [2.973, 9.179, 6.635], [0.935, 2.376, 10.472], [1.333, 9.26, 6.592], [5.412, 1.902, 7.809], [1.67, 10.439, 10.232], [9.041, 8.372, 6.159], [6.263, 9.189, 12.877], [1.845, 1.586, 6.491], [5.486, 4.368, 12.599], [5.596, 4.886, 7.535], [3.175, 0.081, 10.844], [5.738, 10.055, 9.436], [3.397, 1.702, 6.081], [9.714, 8.83, 12.865], [3.217, 5.222, 8.274], [0.969, 8.95, 8.149], [6.674, 5.241, 5.274], [6.423, 7.744, 23.3], [4.276, 2.309, 17.635], [10.38, 6.006, 23.673], [10.214, 6.034, 17.459], [10.038, 7.263, 19.145], [8.913, 2.342, 20.09], [2.322, 9.502, 23.72], [5.126, 9.493, 23.67], [2.64, 4.247, 21.896], [10.421, 4.258, 21.71], [6.929, 0.393, 17.006], [1.07, 4.832, 15.325], [2.322, 5.996, 23.714], [7.896, 0.748, 21.909], [6.422, 0.745, 23.296], [7.568, 9.498, 23.726], [10.364, 1.13, 19.516], [10.427, 0.749, 21.713], [4.056, 4.146, 15.388], [10.372, 2.509, 23.664], [2.646, 0.747, 21.905], [4.257, 10.238, 17.565], [5.177, 7.739, 21.712], [7.899, 7.752, 21.916], [5.016, 1.08, 16.217], [8.014, 9.488, 14.788], [6.222, 7.602, 15.214], [5.169, 4.244, 21.704], [2.316, 2.501, 23.715], [6.272, 2.507, 15.505], [7.916, 9.732, 18.385], [1.223, 8.085, 18.238], [2.204, 4.35, 19.758], [10.429, 7.763, 21.72], [9.432, 9.632, 19.848], [7.893, 4.253, 21.903], [3.76, 5.996, 22.187], [7.563, 2.498, 23.715], [9.011, 6.002, 22.2], [1.172, 4.25, 23.293], [2.655, 7.648, 19.543], [5.175, 0.74, 21.709], [3.363, 9.498, 20.08], [5.125, 5.989, 23.665], [5.424, 4.064, 17.028], [8.54, 7.978, 17.788], [1.45, 0.421, 16.253], [0.529, 4.084, 17.238], [5.121, 2.497, 23.662], [6.792, 2.908, 17.964], [3.088, 1.217, 15.339], [1.178, 7.752, 23.303], [1.173, 0.751, 23.298], [2.354, 4.81, 17.849], [3.762, 9.497, 22.192], [7.568, 5.995, 23.724], [9.006, 2.502, 22.19], [0.77, 3.077, 19.093], [10.378, 9.51, 23.684], [3.756, 2.498, 22.186], [9.06, 3.707, 17.486], [3.773, 5.982, 20.108], [1.171, 6.165, 19.95], [8.127, 2.074, 16.629], [1.662, 0.629, 18.39], [6.418, 4.246, 23.292], [3.519, 0.826, 19.102], [9.015, 9.502, 22.204], [2.647, 7.75, 21.908], [4.161, 8.469, 16.373], [3.367, 2.604, 20.086], [8.713, 6.034, 20.032], [6.309, 5.427, 18.336], [4.82, 5.935, 14.219], [0.932, 2.42, 16.129], [10.164, 3.933, 14.013], [3.388, 6.886, 15.451], [8.19, 6.465, 16.141], [2.464, 3.177, 14.916], [8.813, 2.597, 14.777], [5.808, 7.106, 19.597], [2.294, 9.081, 16.064], [9.936, 7.749, 15.266], [6.442, 5.108, 15.578], [7.928, 4.12, 19.324], [4.184, 7.584, 18.174], [9.418, 0.823, 17.757], [1.456, 3.096, 13.068], [7.24, 3.881, 13.951], [8.836, 5.249, 14.617], [6.459, 9.051, 19.379], [1.273, 7.016, 16.135]]}, "structure_after_r2SCAN": {"cell_angstrom": [10.5, 10.5, 29.0], "elements": "O Si O O O O O O Si Si O O O Si O O O Si O O Si O O O Si Si O Si Si Si Si O O O O O O Si Si O Si O Si O O O O O Si Si O O O Si O O O Si O O Si O Si O O Si Si O O O O O Hf O O O Hf O O O O O O O O O Hf O Hf O O O O O O O Hf O O O O O Hf O Hf O O O Hf O Hf Hf Hf O O O Hf O Hf Hf O O O Hf Hf O Hf O Hf O O Hf O O O Hf O Hf Hf Hf O Hf O O O Lu O Sc O Lu Sc O Lu O O O Lu O O O Lu O O Lu", "tags": "11000011000111110101000110110001100010001001010111000100100101010110100021211122221122221212212211122111121222221212111121122122212211111212211111111111111111111111", "positions_angstrom": [[8.634, 4.195, 12.157], [0.818, 1.114, 9.364], [7.84, 9.416, 5.742], [8.157, 5.403, 7.531], [1.144, 0.239, 5.988], [3.814, 4.537, 5.729], [5.744, 8.79, 10.353], [6.653, 0.853, 9.818], [5.002, 1.686, 6.264], [2.759, 5.348, 6.691], [5.724, 2.92, 5.518], [3.677, 9.537, 11.823], [4.152, 0.167, 9.548], [6.292, 9.12, 14.356], [4.975, 9.952, 14.877], [4.587, 7.163, 12.361], [7.448, 3.324, 9.039], [9.01, 5.514, 11.324], [1.737, 1.59, 8.11], [-0.187, 6.42, 11.872], [8.158, 5.497, 5.903], [0.932, 2.723, 5.79], [3.029, 6.828, 6.11], [9.316, 5.06, 9.816], [9.419, 7.817, 11.611], [9.995, 9.21, 8.794], [9.821, 8.574, 10.255], [1.99, 2.838, 11.479], [6.322, 9.556, 6.308], [4.019, 7.942, 6.726], [8.679, 4.283, 8.581], [5.084, 5.52, 10.123], [8.055, 6.876, 11.405], [1.177, 5.092, 6.59], [6.14, 9.698, 7.925], [0.122, 8.522, 5.745], [-0.233, 10.445, 14.866], [4.744, 5.787, 8.588], [5.435, 4.437, 5.972], [9.903, 0.354, 8.843], [4.629, 4.247, 11.054], [5.652, 0.36, 5.647], [0.051, 3.935, 6.368], [2.997, 4.081, 11.126], [9.838, 3.474, 7.763], [5.207, 2.951, 10.276], [8.956, 8.503, 7.781], [3.006, 1.566, 11.65], [9.348, 9.217, 14.38], [6.203, 2.294, 9.189], [4.578, 7.365, 8.162], [5.369, 8.294, 5.894], [9.338, 4.465, 5.414], [5.013, 8.572, 11.796], [8.583, 6.984, 5.503], [2.973, 9.179, 6.635], [0.825, 2.417, 10.385], [1.333, 9.26, 6.592], [5.412, 1.902, 7.809], [1.628, 10.475, 10.225], [9.041, 8.372, 6.159], [6.2, 9.162, 12.771], [1.845, 1.586, 6.491], [5.257, 4.4, 12.546], [5.596, 4.886, 7.535], [3.129, 0.167, 10.815], [5.683, 10.096, 9.407], [3.397, 1.702, 6.081], [9.435, 8.915, 12.781], [3.217, 5.222, 8.274], [0.969, 8.95, 8.149], [6.674, 5.241, 5.274], [6.04, 7.888, 23.028], [3.963, 2.433, 17.394], [9.996, 6.149, 23.402], [9.879, 6.151, 17.274], [9.696, 7.427, 18.943], [8.581, 2.478, 19.834], [1.938, 9.646, 23.449], [4.743, 9.637, 23.398], [2.256, 4.39, 21.625], [10.037, 4.401, 21.438], [6.561, 0.501, 16.798], [0.782, 4.921, 15.115], [1.938, 6.14, 23.443], [7.512, 0.891, 21.637], [6.038, 0.889, 23.025], [7.184, 9.642, 23.455], [10.036, 1.263, 19.272], [10.043, 0.892, 21.442], [3.79, 4.261, 15.237], [9.988, 2.653, 23.392], [2.262, 0.89, 21.634], [3.828, 10.387, 17.265], [4.793, 7.882, 21.44], [7.515, 7.895, 21.644], [4.709, 1.202, 15.955], [7.786, 9.602, 14.753], [5.957, 7.718, 15.143], [4.786, 4.387, 21.432], [1.932, 2.645, 23.444], [6.005, 2.596, 15.278], [7.572, 9.846, 18.155], [0.882, 8.243, 18.02], [1.836, 4.522, 19.501], [10.045, 7.906, 21.449], [9.083, 9.735, 19.616], [7.509, 4.396, 21.632], [3.376, 6.14, 21.915], [7.179, 2.642, 23.443], [8.627, 6.145, 21.928], [0.788, 4.394, 23.022], [2.324, 7.8, 19.289], [4.792, 0.884, 21.437], [3.021, 9.642, 19.822], [4.741, 6.133, 23.394], [5.139, 4.165, 16.846], [8.148, 8.072, 17.599], [1.263, 0.5, 16.045], [0.166, 4.187, 17.0], [4.737, 2.64, 23.391], [6.472, 2.982, 17.781], [2.819, 1.334, 15.053], [0.794, 7.895, 23.032], [0.789, 0.894, 23.026], [1.936, 5.064, 17.605], [3.378, 9.641, 21.92], [7.184, 6.138, 23.453], [8.622, 2.646, 21.918], [0.411, 3.234, 18.843], [9.994, 9.653, 23.413], [3.373, 2.641, 21.914], [8.682, 3.874, 17.208], [3.418, 6.114, 19.842], [0.82, 6.331, 19.741], [7.808, 2.162, 16.418], [1.341, 0.784, 18.176], [6.034, 4.39, 23.02], [3.214, 0.982, 18.86], [8.631, 9.646, 21.932], [2.263, 7.893, 21.637], [3.889, 8.583, 16.13], [2.998, 2.765, 19.814], [8.352, 6.181, 19.785], [5.958, 5.526, 18.157], [4.609, 6.016, 14.1], [0.683, 2.511, 15.958], [9.928, 3.997, 13.812], [3.15, 6.961, 15.275], [7.976, 6.496, 15.992], [2.198, 3.305, 14.762], [8.586, 2.66, 14.602], [5.486, 7.26, 19.361], [2.005, 9.133, 15.798], [9.693, 7.845, 15.158], [6.219, 5.178, 15.414], [7.588, 4.249, 19.101], [3.873, 7.747, 17.944], [9.049, 0.938, 17.562], [1.275, 3.22, 12.901], [7.024, 3.936, 13.78], [8.604, 5.33, 14.408], [6.09, 9.231, 19.153], [1.04, 7.069, 15.992]]}, "run_times": ["melt and quench of 2 cells with the learned potential PET-MAD, 64 runs (164 atoms): 2,024 to 5,140 s each on 4 vCPUs (AMD EPYC, Intel Xeon).", "r²SCAN relaxation, 128 runs (164 atoms): 130 to 1,020 s each on 16 vCPUs (AMD EPYC, Intel Xeon).", "HSE06 single point, 4 runs (164 atoms): 425 to 596 s each on 16 vCPUs (AMD EPYC)."]}